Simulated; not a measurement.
{"formula": "Sr3CrTa2O9", "space_group": "P-3m1", "property": "orbital make-up of the electronic states", "method": {"name": "r²SCAN+U (U = 1 eV on Cr), with Löwdin's projections of the states", "program": "our DFT code", "known_error": "In our tests on eleven compounds of Cr to Ni, VASP's U, which acts on other orbitals than our DFT code's, gave the d states 1 to 9 points more of the valence edge, in one made the lowest empty state another band's, and moved the d states' centre up by up to 0.4 eV and the anion's p down by up to 0.6 in the five where those were compared, while another choice of orbitals often changes a share by 10 to 60% of itself."}, "notes": ["Our DFT code projects the states on free atoms' orbitals, made orthogonal by Löwdin's method, and our own script averages over energy, so counts and shares are approximate.", "A shell's centre is the mean energy of the middle 80% of its filled states, over all its element's atoms, and its marks are the means around their 10% and 90% points. Its count includes its share of the bonds, so a formally empty shell has one too.", "What a shell has below the lowest energy that is counted, as in the 2s bands of N, O and F, is left out, so its count can be short.", "Energies are from the Fermi level, and states are counted down to −12 eV. A shell may have gaps between its marks, so its centre is a mean and needn't be a level. Weight in a distant band can pull a mark far out, and the centre too.", "The U lowers the filled states of the shell that it acts on and raises the empty ones, so these figures depend on its size.", "Densities of states are of both spins, and are converged to about 5%, except beside narrow peaks and in dips. Those at the Fermi level are averaged over about 0.1 eV, so beside a steep edge they take in its tail.", "The rest of the states lies in shells that aren't named, such as most elements' outer s, or in no orbital, as between the atoms. Most metals' empty p shells aren't projected on, so their neighbours' counts and shares take in part of that weight.", "The empty d shell of Sr is projected on for the shares, and not for the counts.", "The d shell of Sr is wide enough to take in part of the neighbours' states, so its weight at the Fermi level can be too high.", "These states are calculated without spin–orbit coupling, which would split Ta 5d.", "The remaining notes are on the crystal's structure and ground state.", "r²SCAN+U can choose the wrong magnetic order, or give one to a crystal that really has none."], "caution": "The crystal's structure or ground state is in some doubt; see the notes after the results.", "values": {"filled_shells": {"Cr 3d": {"electrons_per_atom": 4.2, "centre_eV": -4.88, "lower_mark_eV": -7.9, "upper_mark_eV": -2.5}, "Ta 5d": {"electrons_per_atom": 2.6, "centre_eV": -7.26, "lower_mark_eV": -8.9, "upper_mark_eV": -1.7}, "O 2p": {"electrons_per_atom": 5.1, "centre_eV": -6.41, "lower_mark_eV": -8.5, "upper_mark_eV": -4.7}}, "states_at_the_fermi_level_per_eV_per_atom": 0.12, "mean_states_per_eV_per_atom_in_ranges_from_the_fermi_level": {"−1.5 to 0 eV": 0.045, "−0.3 to 0 eV": 0.11, "0 to 0.3 eV": 0.13, "0 to 1.5 eV": 0.4}, "shares_at_the_fermi_level_percent": {"Ta 5d": 64, "Cr 3d": 16, "O 2p": 13, "Sr 4d": 5, "the rest": 2}, "states_at_the_fermi_level_per_eV_per_atom_of_its_element": {"Sr 4d": 0.029, "Cr 3d": 0.29, "Ta 5d": 0.59, "O 2p": 0.027}}, "structure": {"cell": {"a": 5.618, "c": 6.896}, "sites": [["Sr", "1a", 0, 0, 0], ["Sr", "2d", "1/3", "2/3", 0.3406], ["Cr", "1b", 0, 0, 0.5], ["Ta", "2d", "1/3", "2/3", 0.8246], ["O", "3e", 0.5, 0, 0], ["O", "6i", 0.1659, 0.8341, 0.6661]], "relaxed_in": "r²SCAN+U (U = 1 eV on Cr)", "starting_structure": "a calculated one from the Alexandria database"}, "ground_state": {"method": "r²SCAN+U", "program": "our DFT code", "energy_above_hull_meV_per_atom": 46, "magnetic_order": "ferromagnetic"}, "notes_on_the_results": {"notes": ["Within 1.5 eV of the Fermi level the density of states, per eV and atom and averaged over about 0.1 eV, is highest (0.74) at +1.10 eV. Unaveraged, it is under 0.002, as in a gap or a very light band, from about −2.78 to −0.83 eV.", "The remaining notes are on the crystal's structure and ground state.", "The lowest calculated mixture of competing phases rests on the fitted energy of Cr, with which that metal's compounds are usually off by 0.1 eV for each of its atoms, and seldom by over 0.3. Alloys and other metal-rich compounds of Cr are left out in r²SCAN+U, and one of them might lower the mixture.", "The Cr ions lie on a symmetry axis and, by a rough count from the net moment, may have their d level partly filled. Uniform strains that split it led to no clearly lower state, but no run started from a Jahn–Teller distortion that alternates from ion to ion. So r²SCAN+U could have missed a gap that needs such a distortion, or an order of the orbitals or charges.", "The electrons with a U may settle in several states, and this is the lowest that a search found in this cell.", "The ground state's Fermi level lies about 0.9 eV above a gap of about 1.9 eV, with 1 electron between them for every 15 atoms.", "The crystal comes out as a metal with its U, which suits insulators: a U favours moments, and an order of charges or orbitals that would open a gap can be missed."]}, "run_times": {"this_property": ["Our DFT code, r²SCAN+U single point with density of states, 2 runs (15 atoms, 245 k-points, 1,960-point k-mesh for the density of states, spin-polarised): 37 to 50 s each on 16 vCPUs (AMD EPYC).", "Of these, the runs added for the analysis of the shells (methods run: r²SCAN+U) used 9.9 vCPU-minutes.", "Of these, the runs added for the analysis of the Fermi level (methods run: r²SCAN+U) used 13 vCPU-minutes.", "A calculation may also rest on runs that weren't added for it."]}}